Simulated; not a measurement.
{"formula": "Mn2Co3IrGa2", "space_group": "P-4m2", "property": "relaxed structure and formation energy", "method": {"name": "r²SCAN", "program": "dft", "known_error": "On magnetic metals in our tests, it missed measured formation enthalpies by 0.08 eV per atom and volumes by 2% on average. Its competing phases and elements may have used any of our builds. Put on one zero, their energies agreed within 0.13 meV per atom in nine of ten, but about one magnetic run in fifty ended in another state."}, "notes": ["A learned potential took the relaxation's first steps, and DFT finished it. No distortion of lower symmetry was looked for, except any that an order of spins or orbitals brings, so the crystal may be unstable against one.", "The values with spin–orbit coupling rest on a further run, with no atom moved and the spins started along c. All the others leave it out.", "The hull is built from a list of measured and predicted phases of these elements, in the same method. Most of those were relaxed by a learned potential and then loosely by DFT, which in a few left the potential's cell as it was.", "In our tests the cohesive energies of 22 transition metals missed by 0.4 eV per atom on average, and a compound carries its elements' errors in proportion.", "The states at the Fermi level are averaged over about 0.1 eV.", "A label such as Co1 counts that element's sites, in the structure's order.", "Our list of phases has no other structure of this formula, so none was compared.", "r²SCAN puts the magnetic metals Cr, Fe and Co too low in energy beside many of their compounds, so one that has been made can seem unstable, most of all where that element is among its competing phases. In our tests, the formation energies of CoSb, Co₂P, Zr₂Co, HfCo₂, FeGe, FeSi and Cr₃Si lay about 0.1 to 0.2 eV per atom above measured ones, but those of Pt's alloys with Cr or Fe (CrPt₃, FePt, FePt₃ and Fe₃Pt) lay about as far below.", "r²SCAN can give a metal moments that are too large, or that the real one lacks, and can choose the wrong order."], "values": {"formation_energy_eV_per_atom": -0.303, "energy_above_hull_meV_per_atom": 12, "cohesive_energy_eV_per_atom": 4.48, "band_gap_eV": 0.0, "states_at_fermi_level_per_eV_per_atom": 0.72, "unenhanced_sommerfeld_coefficient_mJ_per_K2_per_mol_of_atoms": 1.69, "density_g_per_cm3": 10.55, "volume_Å3_per_atom": 12.17, "magnetic_order": "ferromagnetic", "kind_of_order_is_decided_in_this_method": true, "net_moment_μB_per_formula_unit": 8.93, "formation_energy_with_spin_orbit_eV_per_atom": -0.301, "band_gap_with_spin_orbit_eV": 0.0, "states_at_fermi_level_with_spin_orbit_per_eV_per_atom": 0.7, "dimensions_of_bonding": 3, "is_polar": false, "nearest_neighbours_Å": {"Co–Ga": 2.47, "Mn–Co": 2.47, "Mn–Ir": 2.55}, "neighbours": {"Mn": "6 Co (4 at 2.47 and 2 at 2.55 Å), 2 Ir at 2.55 Å and 5 Ga (1 at 2.76 and 4 at 2.90 Å)", "Co1": "4 Ga at 2.47 Å, 4 Mn at 2.47 Å, 2 Ir at 2.89 Å and 4 Co at 2.90 Å", "Co2": "4 Ga at 2.47 Å, 4 Mn at 2.47 Å and 6 Co (2 at 2.89 and 4 at 2.90 Å)", "Co3": "4 Mn at 2.55 Å, 4 Ga at 2.55 Å, 2 Co at 2.89 Å and 4 Ir at 2.90 Å", "Ir": "4 Mn at 2.55 Å, 4 Ga at 2.55 Å and 6 Co (2 at 2.89 and 4 at 2.90 Å)", "Ga": "6 Co (4 at 2.47 and 2 at 2.55 Å), 2 Ir at 2.55 Å and 5 Mn (1 at 2.76 and 4 at 2.90 Å)"}, "lowest_mixture_of_other_formulas": [{"formula": "MnCoIrGa", "space_group": "F-43m", "share_of_atoms": 0.5, "formation_energy_eV_per_atom": -0.406, "structure_is_from": "OQMD"}, {"formula": "Mn4Co11Ga5", "space_group": "R-3m", "share_of_atoms": 0.417, "formation_energy_eV_per_atom": -0.213, "structure_is_by_analogy": true}, {"formula": "Mn2CoGa", "space_group": "Cmcm", "share_of_atoms": 0.083, "formation_energy_eV_per_atom": -0.277, "structure_is_from": "our own calculations"}], "energy_above_that_mixture_meV_per_atom": 12}, "structure": {"cell": {"a": 4.101, "c": 5.79}, "sites": [["Mn", "2g", 0, 0.5, 0.2392], ["Co", "1a", 0, 0, 0], ["Co", "1b", 0.5, 0.5, 0], ["Co", "1c", 0.5, 0.5, 0.5], ["Ir", "1d", 0, 0, 0.5], ["Ga", "2g", 0, 0.5, 0.762]], "relaxed_in": "r²SCAN", "before_relaxation": {"source": "a calculated one from the Open Quantum Materials Database", "space_group": "P-4m2", "cell": {"a": 4.116, "c": 5.812}, "sites": [["Mn", "2g", 0, 0.5, 0.2399], ["Co", "1a", 0, 0, 0], ["Co", "1b", 0.5, 0.5, 0], ["Co", "1c", 0.5, 0.5, 0.5], ["Ir", "1d", 0, 0, 0.5], ["Ga", "2g", 0, 0.5, 0.7623]]}}, "notes_on_the_results": {"notes": ["The formation energy is relative to antiferromagnetic δ-Mn (lower in r²SCAN than its usual form), ferromagnetic fcc Co (lower in r²SCAN than its usual form), fcc Ir and α-Ga.", "The relaxed crystal is itself among the listed phases, one from OQMD."]}, "run_times": {"relaxation_and_ground_state": ["The learned potential PET-OMat, first guess at the structure, which DFT may not use (8 atoms): 10 s on 4 vCPUs (AMD EPYC).", "r²SCAN single point, 11 runs (8 atoms, spin-polarised): from 14 s (400 k-points, light settings) to 37 s (864 k-points) on 4 vCPUs (AMD EPYC), summing to 4.2 min.", "r²SCAN single point, 4 runs (16 atoms, spin-polarised): from 25 s (180 k-points, light settings) to 2.3 min (504 k-points) on 16 vCPUs (AMD EPYC), summing to 4.6 min.", "r²SCAN relaxation, 4 runs (spin-polarised): from 14 s (8 atoms, 392 k-points, 2 steps) to 83 s (16 atoms, 200 k-points, 8 steps) on 16 vCPUs, summing to 2.3 min.", "r²SCAN single point (8 atoms, 360 k-points, spin-polarised, light settings): 3.3 min on 4 vCPUs (AMD EPYC).", "r²SCAN single point with band energies (8 atoms, 864 k-points, bands at 205 k-points, spin-polarised): 23 s on 16 vCPUs (AMD EPYC).", "r²SCAN single point with density of states (8 atoms, 245 k-points, 1,960-point k-mesh for the density of states, spin-polarised): 19 s on 16 vCPUs (AMD EPYC).", "r²SCAN+SOC single point with density of states (8 atoms, 245 k-points, 1,960-point k-mesh for the density of states): 30 s on 16 vCPUs (AMD EPYC).", "Together these used 2.7 vCPU-hours."]}}